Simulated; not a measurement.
{"formula": "TiBe12", "space_group": "I4/mmm", "property": "magnetic order and moments", "units": {"net spin moment": "μB per formula unit"}, "notes": ["A ground state's magnetic order is among collinear orders.", "A ground state's net spin moment is of the spins alone.", "A hybrid's magnetic order is among a few collinear orders from r²SCAN's search.", "The starting structure is a calculated one from the Materials Project, with 13 atoms in the primitive cell.", "Each ground state has the lowest of a few collinear magnetic orders, which needn't be the real crystal's.", "A method without structure_from relaxed the crystal itself. Its time sums all of its runs on this crystal, with any search of magnetic orders. A method with structure_from starts from that ground state, whose runs its time leaves out, and so does one with relaxed_again_from, which then relaxes the crystal by its own method. Runs on elements and free atoms, which many crystals share, are mostly left out too. Machines differ, so like runs' times can differ severalfold. K-points are counted before symmetry."], "calculated": {"the local density approximation": [{"method": "LDA", "program": "our DFT code", "values": {"magnetic order": "none", "net spin moment": 0.0}, "vCPU_hours": 0.23, "longest_run": "Our DFT code, LDA single point with band energies (13 atoms, 500 k-points, bands at 195 k-points): 33 s on 4 vCPUs (Intel Xeon)"}], "GGAs": [{"method": "AM05", "program": "VASP 6.6.1", "values": {"magnetic order": "none", "net spin moment": 0.0}}, {"method": "BLYP", "program": "our DFT code", "values": {"magnetic order": "none", "net spin moment": 0.0}, "vCPU_hours": 0.19, "longest_run": "Our DFT code, BLYP single point (13 atoms, 320 k-points, spin-polarised, light settings): 25 s on 4 vCPUs (Intel Xeon)"}, {"method": "PBE", "program": "our DFT code", "values": {"magnetic order": "none", "net spin moment": 0.0}, "vCPU_hours": 0.22, "longest_run": "Our DFT code, PBE single point with band energies (13 atoms, 384 k-points, bands at 195 k-points): 41 s on 4 vCPUs (Intel Xeon)"}, {"method": "PBEsol", "program": "our DFT code", "values": {"magnetic order": "none", "net spin moment": 0.0}, "vCPU_hours": 0.22, "longest_run": "Our DFT code, PBEsol single point with band energies (13 atoms, 384 k-points, bands at 195 k-points): 38 s on 4 vCPUs (Intel Xeon)"}, {"method": "revPBE", "program": "our DFT code", "values": {"magnetic order": "none", "net spin moment": 0.0}, "vCPU_hours": 0.17, "longest_run": "Our DFT code, revPBE single point with band energies (13 atoms, 384 k-points, bands at 195 k-points): 46 s on 4 vCPUs (Intel Xeon)"}, {"method": "RPBE", "program": "our DFT code", "values": {"magnetic order": "none", "net spin moment": 0.0}, "vCPU_hours": 0.21, "longest_run": "Our DFT code, RPBE relaxation (13 atoms, 360 k-points, 6 steps): 33 s on 4 vCPUs (Intel Xeon)"}], "GGAs with dispersion forces": [{"method": "BEEF-vdW", "program": "VASP 6.6.1", "values": {"magnetic order": "none", "net spin moment": 0.0}}, {"method": "optB86b-vdW", "program": "VASP 6.6.1", "values": {"magnetic order": "none", "net spin moment": 0.0}}, {"method": "optB88-vdW", "program": "VASP 6.6.1", "values": {"magnetic order": "none", "net spin moment": 0.0}}, {"method": "PBE+D3", "program": "our DFT code", "values": {"magnetic order": "none", "net spin moment": 0.0}, "vCPU_hours": 0.23, "longest_run": "Our DFT code, PBE+D3 relaxation (13 atoms, 360 k-points, 6 steps): 31 s on 4 vCPUs (Intel Xeon)"}, {"method": "rev-vdW-DF2", "program": "VASP 6.6.1", "values": {"magnetic order": "none", "net spin moment": 0.0}}, {"method": "revPBE+D3", "program": "our DFT code", "values": {"magnetic order": "none", "net spin moment": 0.0}, "vCPU_hours": 0.24, "longest_run": "Our DFT code, revPBE+D3 single point with band energies (13 atoms, 500 k-points, bands at 195 k-points): 26 s on 4 vCPUs (Intel Xeon)"}, {"method": "rVV10", "program": "VASP 6.6.1", "values": {"magnetic order": "none", "net spin moment": 0.0}}, {"method": "vdW-DF-cx", "program": "VASP 6.6.1", "values": {"magnetic order": "none", "net spin moment": 0.0}}, {"method": "vdW-DF2", "program": "VASP 6.6.1", "values": {"magnetic order": "none", "net spin moment": 0.0}}, {"method": "vdW-DF3-opt2", "program": "VASP 6.6.1", "values": {"magnetic order": "none", "net spin moment": 0.0}}], "meta-GGAs": [{"method": "LAK", "program": "VASP 6.6.1", "values": {"magnetic order": "none", "net spin moment": 0.0}}, {"method": "MS2", "program": "VASP 6.6.1", "values": {"magnetic order": "none", "net spin moment": 0.0}}, {"method": "OFR2", "program": "VASP 6.6.1", "values": {"magnetic order": "none", "net spin moment": 0.0}}, {"method": "revTPSS", "program": "VASP 6.6.1", "values": {"magnetic order": "none", "net spin moment": 0.0}}, {"method": "r²SCAN", "program": "our DFT code", "values": {"magnetic order": "none", "net spin moment": 0.0}, "vCPU_hours": 0.27, "longest_run": "Our DFT code, r²SCAN single point (13 atoms, 768 k-points): 12 s on 4 vCPUs (AMD EPYC)"}, {"method": "r²SCAN", "program": "VASP 6.6.1", "values": {"magnetic order": "none", "net spin moment": 0.0}}, {"method": "r²SCAN+D3", "program": "our DFT code", "values": {"magnetic order": "none", "net spin moment": 0.0}, "vCPU_hours": 0.33, "longest_run": "Our DFT code, r²SCAN+D3 single point (13 atoms, 320 k-points, spin-polarised, light settings): 29 s on 4 vCPUs (Intel Xeon)"}, {"method": "r²SCAN+D4", "program": "our DFT code", "values": {"magnetic order": "none", "net spin moment": 0.0}, "vCPU_hours": 0.29, "longest_run": "Our DFT code, r²SCAN+D4 single point (13 atoms, 768 k-points): 35 s on 4 vCPUs (Intel Xeon)"}, {"method": "r²SCAN+rVV10", "program": "our DFT code", "values": {"magnetic order": "none", "net spin moment": 0.0}, "vCPU_hours": 0.32, "longest_run": "Our DFT code, r²SCAN+rVV10 single point (13 atoms, 768 k-points): 34 s on 4 vCPUs (Intel Xeon)"}, {"method": "SCAN", "program": "VASP 6.6.1", "qualified_as": {"magnetic order": "undecided"}, "values": {"magnetic order": "ferromagnetic", "net spin moment": 0.18}}], "hybrid functionals": [{"method": "B3LYP", "program": "our DFT code", "values": {"magnetic order": "none", "net spin moment": 0.0}, "vCPU_hours": 2.1, "longest_run": "Our DFT code, B3LYP single point (13 atoms, 6×6×6 k-mesh, spin-polarised): 2.7 min on 16 vCPUs (Intel Xeon)"}, {"method": "HSE06", "program": "our DFT code", "values": {"magnetic order": "none", "net spin moment": 0.0}, "vCPU_hours": 1.5, "longest_run": "Our DFT code, HSE06 single point (13 atoms, 6×6×6 k-mesh, spin-polarised): 2.0 min on 16 vCPUs (Intel Xeon)"}, {"method": "HSE06+D3", "program": "our DFT code", "values": {"magnetic order": "none", "net spin moment": 0.0}, "vCPU_hours": 1.6, "longest_run": "Our DFT code, HSE06+D3 relaxation (13 atoms, 6×6×6 k-mesh, 6 steps): 3.0 min on 16 vCPUs (AMD EPYC)"}, {"method": "HSEsol", "program": "our DFT code", "values": {"magnetic order": "none", "net spin moment": 0.0}, "vCPU_hours": 1.4, "longest_run": "Our DFT code, HSEsol single point (13 atoms, 6×6×6 k-mesh, spin-polarised): 1.8 min on 16 vCPUs (Intel Xeon)"}, {"method": "PBE0", "program": "our DFT code", "values": {"magnetic order": "none", "net spin moment": 0.0}, "vCPU_hours": 1.9, "longest_run": "Our DFT code, PBE0 single point (13 atoms, 6×6×6 k-mesh, spin-polarised): 2.1 min on 16 vCPUs (AMD EPYC)"}, {"method": "r²SCAN0", "program": "our DFT code", "values": {"magnetic order": "none", "net spin moment": 0.0}, "vCPU_hours": 2.3, "longest_run": "Our DFT code, r²SCAN0 relaxation (13 atoms, 6×6×6 k-mesh, 5 steps): 2.9 min on 16 vCPUs (AMD EPYC)"}, {"method": "r²SCANh", "program": "our DFT code", "values": {"magnetic order": "none", "net spin moment": 0.0}, "vCPU_hours": 1.1, "longest_run": "Our DFT code, r²SCANh single point (13 atoms, 6×6×6 k-mesh, spin-polarised): 63 s on 16 vCPUs (AMD EPYC)"}]}}